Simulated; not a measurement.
{"formula": "Y6Ni20P13", "space_group": "P-6", "property": "surface energy and work function", "of": {"face": "(2 1 -3 0)", "terminations": ["YNiP, with NiP at 0.29 Å and P at 0.48 Å beneath it as cut", "YNi, with Y at 0.22 Å beneath it as cut"]}, "method": {"name": "r²SCAN on a slab", "program": "dft", "known_error": "In our r²SCAN tests, work functions were 0.2 eV too low on average and up to 0.7 (37 faces of 16 crystals), and five elements' mean surface energies within 21% of measurement; compounds' are untested."}, "notes": ["The slab has no spin, so any moment that Ni would take up at the face is left out.", "The surface stress is rough: in our test on one face of a metal, it went from 0.8 to 1.9 N/m with the mesh and the thickness.", "The cut breaks 23.3 Y–Ni (2.91 to 3.15 Å), 12.8 Ni–P (2.13 to 2.64 Å), 12.8 Y–P (2.83 to 2.92 Å) and 12.0 Ni–Ni (2.58 to 2.80 Å) bonds per nm², for the two new faces together.", "The slab's two sides differ, so its energy and stress are their means, and any pair of numbers is in the order of the terminations.", "The slab is bare and stoichiometric. A learned potential (PET-OMat) chose its cut and starting positions, from which r²SCAN relaxed it, with its middle held. A reconstruction may have been missed, and no other thickness was tried."], "values": {"mean_surface_energy_J_per_m2": 1.81, "work_function_eV": [4.26, 3.17], "mean_tensile_surface_stress_averaged_over_directions_N_per_m": 0.7, "outer_atoms_move_out_from_slab_middle_A": [{"Ni": -0.2, "Y": -0.16, "P": -0.16}, {"Ni": -0.35, "Y": -0.2}]}, "structure": {"cell": {"a": 12.578, "c": 3.743}, "sites": [["Y", "3j", 0.1365, 0.5215, 0], ["Y", "3k", 0.1971, 0.1457, 0.5], ["Ni", "1a", 0, 0, 0], ["Ni", "1d", "1/3", "2/3", 0.5], ["Ni", "3j", 0.1053, 0.7504, 0], ["Ni", "3j", 0.3477, 0.0928, 0], ["Ni", "3j", 0.5622, 0.1383, 0], ["Ni", "3k", 0.0783, 0.3112, 0.5], ["Ni", "3k", 0.4214, 0.4038, 0.5], ["Ni", "3k", 0.5184, 0.262, 0.5], ["P", "1e", "2/3", "1/3", 0], ["P", "3j", 0.0517, 0.1963, 0], ["P", "3j", 0.3844, 0.2867, 0], ["P", "3k", 0.1899, 0.7203, 0.5], ["P", "3k", 0.4349, 0.0563, 0.5]], "relaxed_in": "r²SCAN", "starting_structure": "a calculated one from the Materials Project", "slab": {"atoms": 117, "thickness_A": 12.4, "surface_cell": {"a": 3.74, "b": 33.28, "gamma": 90.0}}}, "ground_state": {"method": "r²SCAN", "program": "dft", "energy_above_hull_meV_per_atom": 0, "magnetic_order": "none"}, "notes_on_the_results": {"notes": ["Another cut of this face gives 1.82 J/m², as the mean of its two sides."]}, "run_times": {"this_property": ["The learned potential PET-OMat, first guess at the structure, which DFT may not use (39 atoms): 8 s on 4 vCPUs (AMD EPYC).", "The learned potential PET-OMat, screening and relaxations of candidate slabs, 5 runs: from 9 s (at most 112 atoms) to 4.7 min (at most 112 atoms, 2 faces) on 16 vCPUs (AMD EPYC), summing to 14 min.", "r²SCAN relaxation in a fixed cell, 6 runs (cell with vacuum): from 59 s (39 atoms, 30 k-points, 5 steps) to 19 min (117 atoms, 20 k-points, 10 steps) on 16 vCPUs (AMD EPYC), summing to 38 min.", "r²SCAN single point, 10 runs: from 75 s (39 atoms, 75 k-points, cell with vacuum) to 8.3 min (117 atoms, 30 k-points, cell with vacuum) on 16 vCPUs (AMD EPYC), summing to 40 min.", "Together these used 25 vCPU-hours.", "These runs were for 6 cuts of its faces together."]}}